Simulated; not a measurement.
{"formula": "NiMoF6", "space_group": "R-3", "property": "lattice thermal conductivity", "of": {"temperature_K": 300}, "method": {"name": "the phonons' Boltzmann equation with three-phonon, four-phonon and isotope scattering but none by spins, and wave-like tunnelling between branches, on forces from r²SCAN+U", "program": "The DFT code, phono3py 4.13 and FourPhonon 1.3, with our own scripts for the force constants", "known_error": "Our test against measurement left out runs that failed such a check."}, "notes": ["The crystal is taken as perfectly ordered, and any mixing of its elements on one kind of site, as in a solid solution, would usually lower the conductivity, and greatly if their masses differ widely.", "The forces are those of the ferrimagnetic state that was calculated, at 0 K. Heat that the spins carry is left out, and so is their scattering of phonons. That scattering would lower the lattice's part, above all where the spins are disordered. In our test at 300 K, MnF₂, MnO and MnTe, and NiO and Fe₂O₃ with a U, came out at 0.7 to 1.4 times their measured conductivities, but Cr₂O₃ at 3.4 times.", "Wavevectors q are in the reciprocal axes of the conventional cell.", "The remaining notes are on the crystal's structure and ground state.", "The gap in r²SCAN+U may be too narrow, but a U on Mo or W can also open a gap in a crystal that is really a metal.", "r²SCAN+U can choose the wrong magnetic order, or give one to a crystal that really has none."], "caution": "Some of these results are doubtful; see the notes after them.", "structure": {"cell": {"a": 5.046, "c": 14.029}, "sites": [["Ni", "3a", 0, 0, 0], ["Mo", "3b", 0, 0, 0.5], ["F", "18f", 0.0055, 0.3709, 0.2503]], "relaxed_in": "r²SCAN+U (U = 2.4 eV on Ni and 2.7 eV on Mo)", "starting_structure": "a guess, made by putting other elements into another crystal's structure, and relaxing or resizing it with learned potentials"}, "values": {"conductivity_W_per_m_K": null}, "ground_state": {"method": "r²SCAN+U", "program": "dft", "energy_above_hull_meV_per_atom": 0, "magnetic_order": "ferrimagnetic"}, "notes_on_the_results": {"notes": ["The conductivity isn't settled, since the fitted force constants miss the cubic forces by 27.7%, where the limit is 25%. That is a failure of the fit, which in a magnet or a metal can come of the electrons changing their state as the atoms move.", "The solution itself came to 6.09 W/(m K), as a mean over directions. That and the figures below may be far off, and count as no values. The force constants were fitted to the forces in 170 randomly displaced supercells, with Born charges found by perturbation theory with PBEsol+U, on the crystal as relaxed in that, with a U of 4.38 eV on Mo and 6.2 eV on Ni.", "By direction, the solution came to 5.22 W/(m K) in the plane of a and b, and 7.83 along c.", "The heat capacity is 2.69 MJ/(m³ K). In displacements as large as classical thermal motion's, the cubic forces are 21% of the harmonic ones. The strongest bonds set that figure, which says little of a loosely held atom. Over all the modes, most of which carry little heat, the phonons' widths are on average 3.6% of their frequencies. Four-phonon collisions make 10% of the scattering of those that carry the heat.", "Half of the heat is carried by phonons below 70 cm⁻¹, and nine tenths below 177, in a spectrum that reaches 663. Half is carried by free paths of over 16 nm, in modes that hold 2.8% of the heat capacity. Half is carried by phonons that are faster than 3.0 km/s, and half by those that live longer than 5.4 ps. These medians follow whichever modes still carry the heat, so more scattering can raise them.", "By frequency, in steps of 50 cm⁻¹ from zero, the shares of the heat are 31, 46, 10, 5, 1 and 3%, with 4% above 300. By branch, counted from the lowest at each wavevector, the first 6 carry 36, 29, 19, 1, 1 and 2%, and the other 18 together 12%.", "These are the 8 modes with the largest shares of the heat on this mesh of 1,089 wavevectors, each with its number of equivalent wavevectors, its frequency, speed and lifetime, and their joint share: branch 1 at q = (1/11, 0, 0), ×6, 18 cm⁻¹, 3.6 km/s, 48 ps, 3.9%; branch 3 at q = (1/11, 0, 0), ×6, 28 cm⁻¹, 4.8 km/s, 17 ps, 2.6%; branch 2 at q = (1/11, 0, 0), ×6, 19 cm⁻¹, 3.2 km/s, 37 ps, 2.5%; branch 2 at q = (0, 1/11, 1/3), ×6, 26 cm⁻¹, 3.2 km/s, 26 ps, 1.7%; branch 3 at q = (0, 0, 1/3), ×2, 38 cm⁻¹, 4.7 km/s, 25 ps, 1.6%; branch 3 at q = (1/11, 0, 1/3), ×6, 47 cm⁻¹, 4.4 km/s, 10 ps, 1.2%; branch 1 at q = (0, 1/11, 1/3), ×6, 22 cm⁻¹, 2.5 km/s, 28 ps, 1.1%; branch 2 at q = (1/11, 1/11, 1/3), ×6, 37 cm⁻¹, 3.8 km/s, 15 ps, 1.1%. The modes nearest Γ also stand for the longer waves that the mesh misses, so their shares, and those of the lowest frequencies, depend on the mesh.", "It would be 11% higher without four-phonon scattering, 1% higher with one isotope of each element, and the same by relaxation times, which treat every collision as resisting the flow. Tunnelling between modes gives 7% of it, or 0.45 W/(m K), which is left out of the shares of the heat above. Our own correction for the longest sound waves, which phono3py's mesh samples poorly, gives 7% of the conductivity. In grains of 100 nm, whose walls scatter every phonon, it is 4.92 W/(m K), or 81% as much. That includes 0.45 W/(m K) of tunnelling, which was calculated again with the walls' scattering added to the modes' widths. Of the heat in those grains, tunnelling aside, half is carried below 77 cm⁻¹ and nine tenths below 201, and the lowest three branches carry 80%. With tunnelling, the conductivity within such a grain is 4.29 W/(m K) along a, 4.29 along b and 6.16 along c. Tunnelling isn't calculated again for the mean values without four-phonon scattering and with one isotope of each element, but is held at 0.45 W/(m K).", "By the fitted force constants, the lowest optical mode at Γ is 123 cm⁻¹, with 100% of its kinetic energy on F; and the lowest mode of the waves that double the cell, at q = (0, 1/2, 1), is 67 cm⁻¹, with 41% of its kinetic energy on Mo, 34% on F and 25% on Ni. A mode can be low because its atoms are heavy, so these shares needn't show which atom is held most loosely.", "A separate calculation of its harmonic spectrum, by frozen waves, found no imaginary mode at its own wavevectors."]}, "run_times": {"this_property": ["Drawing of randomly displaced supercells: 2 s on 4 vCPUs (Intel Xeon).", "r²SCAN+U single point, 158 runs (spin-polarised): from 15 s (24 atoms, 24 k-points) to 2.5 min (40 atoms, 50 k-points) on 16 vCPUs (AMD EPYC), summing to 89 min.", "r²SCAN+U single point, 16 runs (24 atoms, 18 k-points, spin-polarised): 41 to 88 s each on 4 vCPUs (AMD EPYC), summing to 14 min.", "PBEsol+U single point, 5 runs (8 atoms, spin-polarised): from 6 s (4×4×4 k-mesh, light settings) to 17 s (432 k-points) on 4 vCPUs (AMD EPYC), summing to 44 s.", "PBEsol+U search for the lowest filling of the orbitals, 2 runs (8 atoms, spin-polarised, light settings): 3 s (3×3×3 k-mesh) and 16 s (25 k-points) on 4 vCPUs (AMD EPYC).", "PBEsol+U relaxation (8 atoms, 98 k-points, spin-polarised, 7 steps): 15 s on 4 vCPUs (AMD EPYC).", "PBEsol+U single point with band energies, 3 runs (8 atoms, 432 k-points, spin-polarised): from 14 s (bands at 15 k-points) to 20 s (bands at 92 k-points) on 4 vCPUs (AMD EPYC), summing to 51 s.", "PBEsol+U DFPT permittivity and Born charges with their ground state (8 atoms, 162 k-points, further k-points of its own for the field's response, spin-polarised): 18 s on 16 vCPUs (AMD EPYC).", "phono3py and FourPhonon, phonon Boltzmann transport with three-phonon scattering and randomly sampled four-phonon processes, after a fit of force constants to given forces (8 atoms, 1,089 three-phonon q-points): 3.0 min on 16 vCPUs (AMD EPYC).", "Together these used 26 vCPU-hours."]}}